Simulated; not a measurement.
{"material": "amorphous Zr₅₂Hf₂₇Sr₂₁ oxynitride with 16% N", "family": "amorphous high-κ oxides", "design": {"base": "Zr", "second": "Sr", "second_percent": 21, "third": "Hf", "third_percent": 27, "fourth": null, "fourth_percent": 0, "nitrogen": 16}, "nominal_atomic_percent": {"Hf": 10.16, "N": 9.98, "O": 52.39, "Sr": 7.9, "Zr": 19.57}, "method": "One cell of this glass, which learned potentials quenched from the melt and DFT then relaxed. One cell's values scatter about the glass's. Springs kept the hot anions from pairing. So fast a quench leaves more disorder than a real glass has, and the composition may really crystallise or unmix. VASP then calculated the cells in r²SCAN+rVV10 at one k-point, without spin. A cell counts as relaxed if no force is over 0.15 eV/Å. A learned potential proposes how the ions follow a strain or a field, and directions in which it slides are pinned. That can leave one cell's modulus a fifth too high. The moduli are Voigt's averages, an upper bound. Neighbours are counted within 1.32 times the cation's usual distance to its three nearest anions, and their means are over the cations. The mean bond length averages each kind of bond's median. The formation energy is from the elements' crystals and molecules, whose runs had their own cutoff and k-meshes, with no correction. The electrons' responses are plain r²SCAN's. The spectrum is of independent electrons on a finer mesh, with the empty bands raised by HSE06's shift. Tauc's line is fitted where α is 30,000 to 200,000 per cm, and no gap is given where it ends well below the cells' lowest transitions. The index is at 633 nm, from ε∞ in a finite field, with that spectrum's dispersion.", "check_against_measurements": {"summary": "Against measurements on dense films and bulk glasses of oxides and oxynitrides, this method's mean error, and its root-mean-square error in a change, were: density 1% low and 5% (45 cases); Young's modulus 18% low and 21% (29 cases); index 1% high and 3% (34 cases); dielectric constant κ 3% low and 37% (76 cases); Tauc gap 13% low and 23% (31 cases, and 1 with no value). Over amorphous materials of all sorts, they were 1% high and 2% for 50 bond lengths, and 1% high and 13% for 53 coordination numbers. No formation energy or thermal conductivity was compared.", "properties": {"density": {"bar": "met", "least_change_taken_as_resolved": "12%"}, "Young's modulus": {"bar": "missed, with an error in a change of 21% (23% among films), against a bar of 11% and 64% for predicting no change", "least_change_taken_as_resolved": "26%"}, "refractive index": {"bar": "missed, with an error in a change of 4.1% among films, against a bar of 3.5% and 19% for predicting no change", "least_change_taken_as_resolved": "7%"}, "dielectric constant κ": {"bar": "missed, with an error in a change of 37% (45% among films), against a bar of 15% and 90% for predicting no change", "least_change_taken_as_resolved": "57%"}, "Tauc gap": {"bar": "missed, with an error in a change of 23%, against a bar of 9% and 39% for predicting no change", "least_change_taken_as_resolved": "26%"}, "mean bond length": {"bar": "missed, with an error in a change of 2.7% among films, against a bar of 2% and 22% for predicting no change", "least_change_taken_as_resolved": "4%"}, "mean coordination number": {"bar": "missed, with an error in a change of 13% (15% among films), against a bar of 10% and 69% for predicting no change", "least_change_taken_as_resolved": "17%"}}}, "known_limit": "In the comparison with measurements, five of nine films with much La or Zr had a calculated κ of 1.6 to 1.8 times the measured one, though two of LaLuO₃ had a third too little. So a rise in κ that comes from adding either may not be real.", "atoms_in_the_cell": {"Hf": 10, "N": 10, "O": 53, "Sr": 8, "Zr": 20}, "density_g_per_cm3": 6.366, "youngs_modulus_gpa": 128.004, "mean_coordination": 6.474, "mean_bond_length_angstrom": 2.254, "formation_energy_ev_per_atom": -3.279, "static_dielectric_constant": 21.704, "refractive_index": 2.185, "tauc_gap_ev": 3.851, "bulk_modulus_gpa": 112.248, "shear_modulus_gpa": 48.859, "electronic_dielectric_constant": 4.564, "hse06_gap_between_levels_at_gamma_ev": 3.999, "failures": [], "structure_from_the_learned_potential": {"cubic_cell_side_angstrom": 11.185, "positions_angstrom": {"Hf": [[9.717, 5.431, 4.744], [5.628, 8.5, 1.668], [7.481, 9.139, 6.737], [10.54, 3.879, 9.828], [2.569, 4.43, 9.523], [6.367, 0.052, 4.649], [10.272, 9.858, 9.093], [3.536, 4.069, 3.852], [2.401, 7.817, 8.096], [0.423, 8.612, 2.92]], "N": [[8.56, 7.41, 5.484], [5.804, 9.465, 5.644], [10.999, 9.625, 4.659], [6.323, 9.702, 0.158], [6.176, 1.471, 10.827], [2.67, 5.525, 2.747], [8.352, 10.559, 5.656], [0.057, 6.505, 3.717], [9.574, 8.982, 2.52], [3.522, 10.695, 4.991]], "O": [[4.555, 4.009, 8.269], [5.932, 7.547, 3.531], [7.466, 2.872, 8.871], [10.501, 5.236, 0.327], [10.56, 6.044, 6.574], [9.213, 5.714, 9.302], [8.861, 0.075, 8.805], [2.095, 3.268, 7.868], [9.51, 8.521, 10.56], [10.513, 3.584, 5.251], [0.527, 7.54, 1.017], [8.619, 0.277, 0.782], [5.302, 0.862, 2.995], [1.217, 1.167, 5.854], [4.238, 9.417, 2.73], [4.053, 7.953, 6.865], [3.948, 6.358, 4.946], [3.855, 3.601, 10.856], [6.015, 5.073, 10.84], [10.701, 1.021, 3.389], [11.028, 10.112, 7.304], [7.233, 9.854, 2.886], [9.103, 8.27, 7.9], [7.893, 1.13, 3.664], [1.219, 7.988, 6.365], [0.675, 5.37, 9.028], [0.289, 10.892, 10.261], [2.244, 8.296, 4.081], [4.46, 7.23, 0.719], [2.142, 5.428, 0.153], [6.391, 6.399, 7.563], [3.544, 6.297, 8.999], [10.483, 3.129, 7.971], [1.04, 2.97, 10.305], [6.213, 1.542, 5.866], [6.292, 9.652, 8.309], [1.522, 10.301, 2.306], [9.429, 2.659, 10.926], [2.727, 2.152, 3.5], [1.786, 4.194, 5.107], [4.984, 4.204, 2.508], [0.375, 3.556, 2.476], [0.765, 8.208, 9.319], [3.821, 9.14, 9.393], [8.229, 4.598, 6.101], [2.291, 5.867, 6.931], [7.486, 7.505, 1.356], [2.391, 9.969, 7.507], [3.618, 11.185, 0.634], [4.286, 0.589, 8.5], [4.745, 4.102, 5.517], [8.351, 5.631, 3.298], [7.378, 2.993, 1.837]], "Sr": [[8.087, 5.034, 0.914], [8.594, 1.985, 6.726], [5.679, 7.512, 9.706], [2.123, 9.278, 0.076], [6.827, 3.615, 4.147], [0.016, 1.376, 0.963], [3.94, 2.105, 6.562], [1.426, 1.042, 8.56]], "Zr": [[4.481, 5.686, 6.921], [4.043, 5.266, 1.021], [4.953, 10.969, 10.388], [0.658, 4.322, 6.955], [4.335, 8.43, 4.587], [7.964, 7.719, 3.478], [1.55, 10.346, 5.683], [8.369, 9.394, 0.839], [0.677, 2.425, 4.187], [6.912, 1.186, 1.749], [8.393, 6.067, 7.427], [8.126, 1.399, 10.085], [0.841, 5.428, 1.862], [10.42, 8.373, 6.2], [9.336, 10.722, 3.813], [4.489, 10.018, 7.379], [1.861, 6.472, 4.898], [10.787, 6.895, 10.358], [3.341, 0.082, 2.901], [5.684, 3.414, 9.846]]}}, "structure_relaxed_by_dft": {"cubic_cell_side_angstrom": 11.139, "positions_angstrom": {"Hf": [[9.691, 5.363, 4.707], [5.601, 8.515, 1.67], [7.459, 9.149, 6.785], [10.469, 3.849, 9.781], [2.55, 4.405, 9.495], [6.306, 0.027, 4.623], [10.243, 9.794, 9.048], [3.556, 4.123, 3.843], [2.414, 7.794, 8.086], [0.423, 8.577, 2.899]], "N": [[8.517, 7.352, 5.479], [5.81, 9.388, 5.645], [10.941, 9.574, 4.635], [6.321, 9.677, 0.143], [6.158, 1.457, 10.762], [2.657, 5.535, 2.712], [8.315, 10.531, 5.646], [0.057, 6.491, 3.692], [9.498, 8.933, 2.545], [3.57, 10.666, 5.02]], "O": [[4.538, 3.986, 8.232], [5.886, 7.502, 3.503], [7.46, 2.87, 8.83], [10.45, 5.201, 0.32], [10.569, 6.007, 6.493], [9.184, 5.663, 9.241], [8.797, 0.018, 8.733], [2.102, 3.236, 7.842], [9.471, 8.465, 10.498], [10.474, 3.536, 5.241], [0.504, 7.532, 1.013], [8.6, 0.26, 0.767], [5.272, 0.902, 2.979], [1.23, 1.17, 5.835], [4.2, 9.393, 2.749], [4.018, 7.921, 6.801], [3.9, 6.282, 4.902], [3.845, 3.595, 10.832], [5.986, 5.087, 10.778], [10.661, 1.019, 3.378], [10.989, 10.068, 7.256], [7.15, 9.845, 2.867], [9.074, 8.213, 7.879], [7.848, 1.142, 3.665], [1.228, 7.976, 6.353], [0.662, 5.326, 8.968], [0.28, 10.842, 10.23], [2.22, 8.289, 4.083], [4.417, 7.262, 0.71], [2.11, 5.458, 0.126], [6.362, 6.4, 7.531], [3.545, 6.27, 8.972], [10.458, 3.05, 7.942], [1.039, 2.971, 10.279], [6.175, 1.503, 5.867], [6.229, 9.673, 8.319], [1.518, 10.278, 2.308], [9.391, 2.621, 10.885], [2.74, 2.162, 3.496], [1.784, 4.186, 5.084], [4.991, 4.237, 2.492], [0.352, 3.551, 2.468], [0.77, 8.185, 9.276], [3.78, 9.078, 9.338], [8.202, 4.558, 6.058], [2.286, 5.834, 6.924], [7.438, 7.485, 1.346], [2.375, 9.945, 7.482], [3.634, 11.126, 0.639], [4.229, 0.607, 8.461], [4.77, 4.089, 5.503], [8.303, 5.596, 3.287], [7.345, 2.978, 1.816]], "Sr": [[8.035, 5.026, 0.915], [8.571, 1.951, 6.675], [5.672, 7.469, 9.691], [2.137, 9.222, 0.091], [6.803, 3.558, 4.132], [0.014, 1.373, 0.964], [3.901, 2.098, 6.499], [1.424, 1.031, 8.533]], "Zr": [[4.464, 5.652, 6.905], [4.022, 5.287, 1.008], [4.948, 10.915, 10.304], [0.66, 4.271, 6.932], [4.321, 8.367, 4.58], [7.914, 7.657, 3.481], [1.549, 10.292, 5.66], [8.355, 9.332, 0.824], [0.7, 2.414, 4.166], [6.888, 1.165, 1.731], [8.34, 6.036, 7.375], [8.101, 1.364, 10.02], [0.826, 5.418, 1.848], [10.382, 8.325, 6.173], [9.279, 10.698, 3.809], [4.45, 10.003, 7.31], [1.816, 6.458, 4.915], [10.754, 6.843, 10.294], [3.338, 0.118, 2.872], [5.669, 3.4, 9.804]]}}, "run_times": ["melt and quench on the learned potential PET-MAD-S 1.6 (with VASP's single points, to correct its pressure), 6 runs (98 to 101 atoms): 4,992 to 8,583 s each on 4 vCPUs (AMD EPYC).", "r²SCAN+rVV10 relaxation in VASP, 6 runs (98 to 101 atoms): 313 to 999 s each on 16 vCPUs (AMD EPYC, Intel Xeon).", "r²SCAN response to a field in VASP, 4 runs (98 to 101 atoms): 2,178 to 3,670 s each on 16 vCPUs (AMD EPYC).", "r²SCAN+rVV10 force constants in VASP, 4 runs (98 to 101 atoms): 553 to 1,281 s each on 16 vCPUs (AMD EPYC, Intel Xeon).", "r²SCAN+rVV10 elastic constants in VASP, 6 runs (98 to 101 atoms): 1,154 to 1,840 s each on 16 vCPUs (AMD EPYC).", "HSE06 levels in VASP, 4 runs (98 to 101 atoms): 305 to 431 s each on 16 vCPUs (AMD EPYC, Intel Xeon).", "r²SCAN optical spectrum in VASP, 4 runs (98 to 101 atoms): 641 to 1,340 s each on 16 vCPUs (AMD EPYC, Intel Xeon)."]}